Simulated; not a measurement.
{"formula": "Sc4Ir5Zn", "space_group": "P4/mmm", "property": "optical response and colour of a metal", "method": {"name": "r²SCAN", "program": "dft", "known_error": "In our tests on 21 metals, its reflectance near 633 nm missed the measured one by 4 percentage points in the median, but by 19 to 28 in copper, TiN and AuAl₂, and in an earlier test by 38 in VN."}, "notes": ["The spectrum is that of independent particles, without local fields or spin–orbit coupling. The free electrons' damping isn't calculated, but taken as 0.1 eV. The transitions between bands are smeared by 0.1 eV, and their lifetimes, which would smooth peaks and dips, are left out.", "A reflectance is a flat surface's at normal incidence, and the colour is that of its mirror reflection in daylight. They and ε are means over polarisations. The film is free-standing and has that mean ε, and the sunlight is AM1.5G. The sphere is far smaller than the wavelength, and a value for a range is a mean over photon energy. The dip is the lowest clear local minimum from 390 to 750 nm, and its place is only rough.", "The lowest plasmon is taken as the first energy at which ε₁ rises through zero with an ε₂ under 2, or under 5 if that zero is sharp. The strongest peak of energy loss can lie far higher. Over 8 eV ε₁ often grazes zero, so the plasmon can be many eV wide, and another zero could have counted. Its energy hasn't been tested against measurement."], "values": {"unscreened_plasma_energy_of_free_electrons_eV": 4.9, "polarisation_of_plasmon_and_onset": "none, as they are those of the mean ε", "lowest_plasmon_eV": 13.18, "interband_onset_eV": null, "reflectance_percent": {"450 nm": 38, "550 nm": 51, "633 nm": 60, "650 nm": 62}, "permittivity_at_633_nm": {"ε1": -7.2, "ε2": 15}, "dip_in_reflectance": {"wavelength_nm": 400, "reflectance_percent": 34}, "interband_ε2": {"0.5 eV": 43, "0.75 eV": 50, "1 eV": 59, "1.25 eV": 35, "1.5 eV": 23, "2 eV": 14, "3 eV": 8.6, "5 eV": 18}, "plasmonic_quality_−ε1/ε2_at_633_nm": 0.47, "colour_CIELAB": {"L*": 77, "a*": 4, "b*": 15, "C*": 15}, "sunlight_absorbed_by_an_opaque_piece_percent": 40, "daylight_through_a_10_nm_film_percent": 36, "width_of_hyperbolic_range_eV": 0.0, "absorption_of_a_small_sphere_in_water_um2_per_um3": {"400 to 700 nm": 20, "700 to 1350 nm": 4.4}, "mean_interband_ε2_from_800_to_2500_nm": 43}, "structure": {"cell": {"a": 3.187, "c": 15.672}, "sites": [["Sc", "2g", 0, 0, 0.1037], ["Sc", "2g", 0, 0, 0.3109], ["Ir", "1c", 0.5, 0.5, 0], ["Ir", "2h", 0.5, 0.5, 0.2054], ["Ir", "2h", 0.5, 0.5, 0.4099], ["Zn", "1b", 0, 0, 0.5]], "relaxed_in": "r²SCAN", "starting_structure": "a calculated one from the Alexandria database"}, "ground_state": {"method": "r²SCAN", "program": "dft", "energy_above_hull_meV_per_atom": 0, "magnetic_order": "none"}, "notes_on_the_results": {"notes": ["The free electrons' plasma energy is 4.90 eV (4.9 across c and 5.0 along c). The mean ε₁ first rises through zero at 0.77 eV, but with an ε₂ of 57 that is too damped to count as a plasmon. The lowest zero that is sharp, or has little loss, is the plasmon at 13.18 eV.", "Up to 8 eV, the mean ε₂ of the transitions between bands has local peaks of 62 at 0.9 eV and 18 at 4.8 eV. It is already over 1 at 0.3 eV, the lowest energy that is looked at, so no onset is given. A clear window, in which it stays under 1 just above the plasmon, is looked for only where the plasmon lies under 5 eV.", "Between 0.5 and 5 eV, a small sphere of it in water absorbs with its most prominent peak at 2.40 eV, where its cross-section for each volume is 24 μm² per μm³ and ε is −0.74 + 8.7i for the polarisation that absorbs most. By 5 eV that cross-section has risen further, to 30. The sphere's plasmon needs ε₁ near −3.5 and a small ε₂.", "From 0.75 eV to 0.88 eV, ε₁ is negative for one polarisation and positive for another, and that is the widest of several such stretches. But to count as hyperbolic it has to be larger in size than ε₂ in both, and no such range is 0.05 eV wide. Within that stretch it comes nearest at 0.85 eV, where ε is −2.7 + 66i across c and 3.1 + 57i along c."]}, "run_times": {"this_property": ["r²SCAN single point with independent-particle optics (10 atoms, 392 k-points, 165 bands, k·p interpolation between the k-points): 2.2 min on 4 vCPUs (AMD EPYC)."]}}